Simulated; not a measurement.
{"formula": "HfPSe", "space_group": "P4/nmm", "property": "relaxed structure and formation energy", "method": {"name": "r²SCAN+rVV10", "program": "dft", "known_error": "On layered crystals in our tests, it missed measured formation enthalpies by 0.08 eV per atom and volumes by 1.9% on average. Its competing phases and elements may have used any of our builds. Put on one zero, their energies agreed within 0.13 meV per atom in nine of ten, but about one magnetic run in fifty ended in another state."}, "notes": ["The values with spin–orbit coupling rest on a further run, with no atom moved. All the others leave it out.", "The hull is built from a list of measured and predicted phases of these elements, in the same method. Most of those were relaxed by a learned potential and then loosely by DFT, which in a few left the potential's cell as it was.", "In our tests the cohesive energies of 22 transition metals missed by 0.4 eV per atom on average, and a compound carries its elements' errors in proportion.", "The states at the Fermi level are averaged over about 0.1 eV.", "The formation energy is relative to hcp Hf, black P (measured enthalpies usually start from red P or else from white P, which lies higher) and trigonal Se.", "Our list of phases has no other structure of this formula, so none was compared."], "values": {"formation_energy_eV_per_atom": -1.216, "energy_above_hull_meV_per_atom": 79, "cohesive_energy_eV_per_atom": 5.53, "band_gap_eV": 0.0, "states_at_fermi_level_per_eV_per_atom": 0.24, "unenhanced_sommerfeld_coefficient_mJ_per_K2_per_mol_of_atoms": 0.57, "density_g_per_cm3": 8.27, "volume_Å3_per_atom": 19.3, "magnetic_order": "none", "formation_energy_with_spin_orbit_eV_per_atom": -1.212, "band_gap_with_spin_orbit_eV": 0.0, "states_at_fermi_level_with_spin_orbit_per_eV_per_atom": 0.24, "dimensions_of_bonding": 2, "is_polar": false, "nearest_neighbours_Å": {"P–P": 2.51, "Hf–P": 2.63, "Hf–Se": 2.79}, "neighbours": {"Hf": "4 P at 2.63 Å and 4 Se at 2.79 Å", "P": "4 P at 2.51 Å and 4 Hf at 2.63 Å", "Se": "4 Hf at 2.79 Å"}, "shortest_distances_of_other_pairs_Å": {"Hf–Hf": 3.55}, "lowest_mixture_of_other_formulas": [{"formula": "HfP2", "space_group": "Pnma", "share_of_atoms": 0.5, "formation_energy_eV_per_atom": -1.043, "structure_is_from": "the Materials Project"}, {"formula": "HfSe2", "space_group": "P-3m1", "share_of_atoms": 0.5, "formation_energy_eV_per_atom": -1.545, "structure_is_from": "the Materials Project"}], "energy_above_that_mixture_meV_per_atom": 79}, "structure": {"origin_choice": 2, "cell": {"a": 3.554, "c": 9.172}, "sites": [["Hf", "2c", 0.25, 0.25, 0.2116], ["P", "2a", 0.75, 0.25, 0], ["Se", "2c", 0.25, 0.25, 0.6565]], "relaxed_in": "r²SCAN+rVV10", "before_relaxation": {"source": "a calculated one from the Alexandria database", "space_group": "P4/nmm", "origin_choice": 2, "cell": {"a": 3.564, "c": 9.769}, "sites": [["Hf", "2c", 0.25, 0.25, 0.1998], ["P", "2a", 0.75, 0.25, 0], ["Se", "2c", 0.25, 0.25, 0.6737]]}}, "notes_on_the_results": {"notes": ["DFT reaches this structure both by itself and after a learned potential has taken the relaxation's first steps. No distortion of lower symmetry was looked for, except any that an order of spins or orbitals brings, so the crystal may be unstable against one.", "Through its 4 P and 4 Se, Hf shares faces with 4 Hf, edges with 4 Hf, and corners with 4 Hf.", "The strongest bonds, judged by their lengths, form layers, and the shortest contact between those is Se–Se at 3.81 Å.", "No lower state came from starting with parallel spins."]}, "run_times": {"relaxation_and_ground_state": ["The learned potential PET-MAD, first guess at the structure, which DFT may not use (6 atoms): 14 s on 4 vCPUs (AMD EPYC).", "r²SCAN+rVV10 single point, 5 runs (6 atoms): from 9 s (100 k-points, spin-polarised) to 16 s (294 k-points, spin-polarised, light settings) on 4 vCPUs (Intel Xeon), summing to 58 s.", "r²SCAN+rVV10 relaxation, 3 runs (6 atoms): from 11 s (128 k-points, 3 steps) to 26 s (324 k-points, 7 steps) on 4 vCPUs (Intel Xeon), summing to 51 s.", "r²SCAN+rVV10 relaxation (6 atoms, 768 k-points, 6 steps): 6 s on 16 vCPUs (AMD EPYC).", "r²SCAN+rVV10 single point with band energies (6 atoms, 384 k-points, bands at 186 k-points): 24 s on 16 vCPUs (Intel Xeon).", "r²SCAN+rVV10 single point with density of states (6 atoms, 144 k-points, 1,152-point k-mesh for the density of states): 18 s on 4 vCPUs (Intel Xeon).", "r²SCAN+rVV10+SOC single point with density of states (6 atoms, 144 k-points, 1,152-point k-mesh for the density of states): 8 s on 16 vCPUs (AMD EPYC).", "Together these used 20 vCPU-minutes."]}}